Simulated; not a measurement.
{"formula": "Rb3Cu5O4", "space_group": "P2_1/c", "property": "effective masses", "method": {"name": "r²SCAN without spin–orbit coupling or phonons, as the bare bands' conductivity masses, averaged over each edge's carriers at 300 K", "program": "The DFT code and BoltzTraP2 26.3.1", "known_error": "We have no test on bands as narrow as its holes', whose masses depend strongly on the functional, and whose real carriers often hop as small polarons, while in our tests the electrons' masses of 12 semiconductors were 8% off HSE06's."}, "notes": ["A carrier's mass is the harmonic mean over directions.", "The distance to the next band is the least at one k-point, among the states within 0.1 eV of the edge.", "Coordinates of k are in the reciprocal axes of the conventional cell.", "The remaining notes are on the crystal's structure and ground state.", "r²SCAN puts Cu's and Ag's filled d levels too high, so such a compound's gap is typically 0.8 to 1.5 eV too narrow, and can close."], "values": {"electron_mass_mₑ": 1.6, "electron_masses_by_direction_mₑ": {"along b": 0.95, "at 23° from [101]": 2.1, "at 2° from [10−1]": 2.7}, "electron_density_of_states_mass_mₑ": 1.7, "effective_density_of_conduction_states_at_300_K_per_cm3": 5.4e+19, "conduction_bottom_at": "Γ", "distance_to_the_next_conduction_band_eV": 0.0, "hole_mass_mₑ": 7.2, "hole_masses_by_direction_mₑ": {"along b": 5.0, "at 3° from a": 6.1, "at 3° from the normal to the ab plane": 19}, "hole_density_of_states_mass_mₑ": 8.0, "effective_density_of_valence_states_at_300_K_per_cm3": 5.6e+20, "valence_top_at": "near k = (0.16, 0, −0.4)", "distance_to_the_next_valence_band_eV": 0.0}, "structure": {"cell": {"a": 9.871, "b": 7.352, "c": 14.33, "beta": 106.63}, "sites": [["Rb", "4e", 0.1016, 0.1654, 0.0923], ["Rb", "4e", 0.2714, 0.7154, 0.0821], ["Rb", "4e", 0.3245, 0.0856, 0.8936], ["Cu", "4e", 0.0631, 0.6725, 0.7425], ["Cu", "4e", 0.0655, 0.0807, 0.3779], ["Cu", "4e", 0.2992, 0.5577, 0.8647], ["Cu", "4e", 0.4318, 0.0503, 0.234], ["Cu", "4e", 0.461, 0.198, 0.6208], ["O", "4e", 0.0048, 0.1912, 0.8882], ["O", "4e", 0.1326, 0.6528, 0.8758], ["O", "4e", 0.3934, 0.0719, 0.1029], ["O", "4e", 0.4707, 0.0363, 0.3661]], "relaxed_in": "r²SCAN", "starting_structure": "a calculated one from the Materials Project"}, "ground_state": {"method": "r²SCAN", "program": "dft", "energy_above_hull_meV_per_atom": 0, "magnetic_order": "none"}, "notes_on_the_results": {"notes": ["The valence band comes within 0.02 eV of its top at Γ too."]}, "run_times": {"this_property": ["r²SCAN single point with band energies, 6 runs (48 atoms, 12 k-points): from 17 s (bands at 1 k-point) to 4.0 min (bands at 320 k-points) on 16 vCPUs, summing to 12 min.", "BoltzTraP2, band interpolation and Boltzmann transport (48 atoms, 16 bands, 391 irreducible k-points): 4 s on 4 vCPUs (AMD EPYC).", "Together these used 3.1 vCPU-hours."]}}